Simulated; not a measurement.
{"reaction": "[Hf(C₂H₅NO₂)(OH)₂(H₂O)₃]²⁺ + C₂H₅NO₂ ⇌ [Hf(C₂H₄NO₂)(C₂H₅NO₂)(OH)(H₂O)₃]²⁺ + H₂O", "what": "Exchange of hydroxide, oxide or water for C₂H₅NO₂, to give Hf(IV) with 2 × glycinate, at a net charge of +2", "ligand": {"name": "glycinate", "as_a_neutral_molecule": "C₂H₅NO₂", "SMILES_without_its_movable_protons,_and_with_its_donors_numbered": "[NH2:1]CC([O-:2])=[O:3]"}, "about": "An equilibrium in water at 25 °C and infinite dilution, of the sort that decides what wet etches, cleans and polishes dissolve and keep in solution. A complex here has one central atom, and is given in its lowest form found, with whatever number of bound waters that has. Ions and ligands are crossed to fill series, so many of these species would really precipitate, polymerise or react further, or form too slowly to be seen, and none of that is considered.", "series": ["Exchange of hydroxide, oxide or water for C₂H₅NO₂, to give M(IV) with 2 × glycinate, at a net charge of +2", "Exchange of hydroxide, oxide or water for L, with a charge of 0, to give Hf(IV) with 2 × L, at a net charge of +2", "Exchange of hydroxide, oxide or water for C₂H₅NO₂, to give Hf(IV) with n × glycinate, at a net charge of +2", "Exchange of hydroxide, oxide or water for C₂H₅NO₂, to give Hf(IV) with 2 × glycinate, at a net charge of q"], "method": {"solvent": "There are two models of the water, both inside a continuum. The fuller one gives each solute 12 explicit outer waters, beyond any that are bound to its centre. The other has no outer waters. The continuum has no hydrogen bonds, and hydrates small or highly charged ions too weakly, so without outer waters a reaction that neutralises charge is often too favourable by many powers of ten.", "structures": "The learned potential OrbMol-v2, with a cheap continuum and corrections from DFT, searched the number of bound waters, the donors, the protons' places, the shape and the conformation. The lowest forms were then relaxed in B3LYP-D4 by PySCF, in C-PCM water with SMD's radii, with def2-SVP on H to F, def2-TZVP on heavier atoms (less the main groups' f functions), and diffuse functions on N, chalcogens and halogens. They were ranked by their free energy in ωB97M-V, the main method, less 8 kJ/mol for each bound water, which is our estimate of its gain from outer waters. The lowest was given outer waters, as were any close second and any likely form with one or two more bound waters, which may last only among outer ones. The lowest of those was then taken, by that method and the potential's vibrations, or by DFT's own where those were in doubt. It's used in every method. The model with no outer waters uses the form from which that cluster was begun, which needn't be its own lowest. Except under its clusters, a species is described below as it is with no outer waters.", "outer_waters": "The learned potential searched about 250 arrangements of the outer waters on that form, and B3LYP-D4 relaxed the whole of the likeliest cluster in which the solute keeps its protons and ligands. Its vibrations are from one-sided differences of DFT's forces, less the potential's estimate of their anharmonic error. A solute X has the chemical potential of X(H₂O)₁₂, less that of (H₂O)₁₂ at a twelfth of the liquid's concentration. One minimum so stands for the liquid's many arrangements. Bound waters may come off as it relaxes, which leaves more than 12 outer ones, and those further ones are subtracted at water's own chemical potential. The solute's conformation isn't searched again among the waters, so it may keep an inner hydrogen bond that they would really open. A free ligand, or an ion with only water's ligands, usually has the mean of two or three independent searches. Any CCSD(T) value with outer waters is ωB97M-V's, plus what CCSD(T) changes in the reaction without them, in which each proton is for this counted as H₃O⁺ less H₂O. There is none if a species has another form among the waters.", "free_energies": "All methods share the terms for nuclear motion: a rigid rotor with B3LYP-D4's unscaled harmonic vibrations, from differences of its forces, with Grimme's free-rotor entropy for modes under about 100 cm⁻¹. Small imaginary wavenumbers, which waters' nearly free turns often give, count as real. The terms include the spin's multiplicity and the symmetry number, which for a complex and its clusters is that of its donors on the nearest ideal polyhedron, halved if it's chiral and its ligand isn't. A linear complex has the whole molecule's, if that is larger. Other forms, conformers and orbital degeneracy aren't counted. Solutes are at 1 mol/L, and water is the pure liquid.", "stand_ins": "So it searched again, with a closed-shell element standing in for the centre, for the outer waters of [Hf(C₂H₅NO₂)(OH)₂(H₂O)₃]²⁺, and for the outer waters of [Hf(C₂H₄NO₂)(C₂H₅NO₂)(OH)(H₂O)₃]²⁺. DFT relaxed both results with the real element, and the second was taken if it was clearly lower or a new form.", "energies": "Final energies are single points by PySCF, in the def2-TZVPD basis with density fitting, in SMD's continuum of water at 25 °C, with SMD18's radii for Br and I and at least 2 Å for each metal. Elements past Kr have def2's scalar-relativistic core potentials, and there is no other relativity, no spin–orbit coupling and no counterpoise correction. The second continuum is C-PCM, with 1.2 times the van der Waals radii (1.32 Å for H, and at least 2.4 Å for metals) and no surface tensions. The values in a vacuum are on the same structures. There most ions with two or more negative charges don't bind their last electrons, which only the basis holds in.", "water": "With outer waters, a water molecule's chemical potential is the step from (H₂O)₁₂ to (H₂O)₁₃, by the means of about 16 searches of each. Without them, it's that of one molecule in the continuum, at 55.34 mol/L.", "properties": "Charges, spins and Wiberg's bond orders are of ωB97M-V's orbitals in SMD, in intrinsic atomic orbitals that are built on the free atoms' Hartree–Fock orbitals. The frontier levels are that calculation's too, where the lowest empty one is often a diffuse state, and the dipole is about the centre of mass.", "tests": "Of 464 species that were searched again with twice the starts, 13 came out over 14 kJ/mol lower with outer waters, which is 2.5 powers of ten in a constant, and 13 as much higher. The largest fall was 25 kJ/mol. Of 925 searches of outer waters on ions that had several, 1 ended over 25 kJ/mol above their middle one, or the lower of two. Such a stray is left out, but wouldn't be noticed in a complex with a ligand, which nearly always has only one. In 189 reactions with no outer waters, ωB97M-V/def2-QZVPPD was 2.9 kJ/mol from the main method on average (4.2% of their free energies' mean size). In 189 reactions with no outer waters, ωB97M-V by Psi4 was 0.9 kJ/mol from the main method on average (1.3% of their free energies' mean size).", "runs": "The runs below include those on rival forms, whose warnings needn't apply to the forms that are used."}, "results": [{"model": "with 12 outer waters", "equation": "[Hf(C₂H₅NO₂)(OH)₂(H₂O)₃]²⁺ + C₂H₅NO₂ ⇌ [Hf(C₂H₄NO₂)(C₂H₅NO₂)(OH)(H₂O)₃]²⁺ + H₂O", "known_error": "We found too few measured constants of this sort to check it. As a rough guide, this is the check of our binding constants. Against 553 binding constants that were measured, or follow from measured constants, ωB97M-V's values with 12 outer waters were 2.5 powers of ten off on average (50% of their mean size), with a mean error of +1.8.", "scatter": "Independent searches of one solute's outer waters scatter by about 6 kJ/mol, which here is a standard deviation of about 1.5 in the value.", "log₁₀ K of exchange": {"ωB97M-V": 0.4, "PBE0-D3(BJ)": 0.5, "r²SCAN-D4": -0.7}, "agreement": "The 3 methods differ in sign, and span 1.2. They share the structures and the model of the water, whose errors aren't in that spread."}, {"model": "with no outer waters", "equation": "[Hf(C₂H₅NO₂)(OH)₂(H₂O)₃]²⁺ + C₂H₅NO₂ ⇌ [Hf(C₂H₄NO₂)(C₂H₅NO₂)(OH)(H₂O)₃]²⁺ + H₂O", "known_error": "We found too few measured constants of this sort to check it. As a rough guide, this is the check of our binding constants. Against 553 binding constants that were measured, or follow from measured constants, ωB97M-V's values with no outer waters were 9.3 powers of ten off on average (185% of their mean size), with a mean error of +9.3.", "log₁₀ K of exchange": {"ωB97M-V": 3.7, "PBE0-D3(BJ)": 4.6, "r²SCAN-D4": 2.9, "LC-ωPBE-D3(BJ)": 4.3}, "agreement": "The 4 methods agree in sign, and span 1.7, or 46% of ωB97M-V's value. They share the structures and the model of the water, whose errors aren't in that spread.", "in_another_continuum": {"ωB97M-V in C-PCM": 5.6}}], "free_energy's_parts_kJ_per_mol": {"ωB97M-V energy in a vacuum": -128.6, "ωB97M-V SMD solvation": 73.5, "B3LYP-D4 nuclear motion, with spin and symmetry": 34.0, "total with no outer waters": -21.2, "ωB97M-V change to the model with outer waters": 18.8, "total with 12 outer waters": -2.4}, "species": [{"species": "[Hf(C₂H₅NO₂)(OH)₂(H₂O)₃]²⁺", "spin": "singlet", "coordination_number": 7, "shape": "distorted pentagonal bipyramidal", "opposite_each_other": ["H₂O and H₂O", "H₂O and OH", "OH and carboxyl O of C₂H₅NO₂"], "bonds_to_the_centre": [{"donor": "carboxyl O of C₂H₅NO₂", "B3LYP-D4_lengths_Å": [2.32, 2.346], "ωB97M-V_bond_orders": [0.32, 0.3]}, {"donor": "OH", "B3LYP-D4_lengths_Å": [1.93, 2.002], "ωB97M-V_bond_orders": [1.05, 0.86]}, {"donor": "H₂O", "B3LYP-D4_lengths_Å": [2.238, 2.246, 2.282], "ωB97M-V_bond_orders": [0.39, 0.38, 0.32]}], "ωB97M-V_charges_e": {"Hf": 1.73, "C₂H₅NO₂": 0.42, "OH, on average": -0.4, "H₂O, on average": 0.22}, "the_ligands'_movable_protons_are_on": {"amine N": 1}, "most_positive_proton": {"on": "O", "ωB97M-V_charge_e": 0.449, "B3LYP-D4_bond_length_Å": 0.971}, "ωB97M-V_levels_eV": {"highest filled": -11.155, "lowest empty": 0.456}, "ωB97M-V_dipole_D": 21.15, "ωB97M-V_SMD_solvation_energy_kJ_per_mol": -893.6, "B3LYP-D4_zero_point_energy_kJ_per_mol": 472.8, "symmetry_number": 1, "searched": {"relaxations by the learned potential": 352, "constitutions ranked by DFT": 64, "forms that DFT began to relax": 14}, "other_forms": [{"form": "[Hf(C₂H₅NO₂)(OH)₂(H₂O)₃]²⁺", "spin": "singlet", "shape": "octahedral", "donors": {"carboxyl O of C₂H₅NO₂": 1, "H₂O": 3, "OH": 2}, "the_ligands'_movable_protons_are_on": {"amine N": 1}, "free_energy_above_it_with_no_outer_waters_kJ_per_mol": {"ωB97M-V": -2.2, "PBE0-D3(BJ)": -11.7, "r²SCAN-D4": -5.8, "LC-ωPBE-D3(BJ)": -6.5}}, {"form": "[Hf(C₂H₅NO₂)(OH)₂(H₂O)₄]²⁺", "spin": "singlet", "shape": "capped trigonal prismatic", "donors": {"carboxyl O of C₂H₅NO₂": 1, "H₂O": 4, "OH": 2}, "the_ligands'_movable_protons_are_on": {"amine N": 1}, "free_energy_above_it_with_no_outer_waters_kJ_per_mol": {"ωB97M-V": 16.4, "PBE0-D3(BJ)": 12.1, "r²SCAN-D4": 12.1, "LC-ωPBE-D3(BJ)": 18.5}}, {"form": "[Hf(C₂H₅NO₂)(OH)₂(H₂O)₅]²⁺", "spin": "singlet", "shape": "dodecahedral", "donors": {"carboxyl O of C₂H₅NO₂": 1, "OH": 2, "H₂O": 5}, "the_ligands'_movable_protons_are_on": {"amine N": 1}, "free_energy_above_it_with_no_outer_waters_kJ_per_mol": {"ωB97M-V": 25.9, "PBE0-D3(BJ)": 29.7, "r²SCAN-D4": 22.4, "LC-ωPBE-D3(BJ)": 35.8}}], "forms_compared_with_outer_waters": {"about": "Each is from its own search, and as DFT left it. Their free energies are by ωB97M-V and the learned potential's vibrations, and are unsure by about 10 kJ/mol. ", "forms": [{"form": "[Hf(C₂H₅NO₂)(OH)₂(H₂O)₃]²⁺", "spin": "singlet", "shape": "pentagonal bipyramidal", "donors": {"carboxyl O of C₂H₅NO₂": 2, "OH": 2, "H₂O": 3}, "the_ligands'_movable_protons_are_on": {"amine N": 1}, "free_energy_kJ_per_mol": 0}, {"form": "[Hf(C₂H₅NO₂)(OH)₂(H₂O)₄]²⁺", "spin": "singlet", "shape": "capped octahedral", "donors": {"carboxyl O of C₂H₅NO₂": 1, "H₂O": 4, "OH": 2}, "the_ligands'_movable_protons_are_on": {"amine N": 1}, "free_energy_kJ_per_mol": 16}, {"form": "[Hf(C₂H₅NO₂)(OH)₂(H₂O)₃]²⁺", "spin": "singlet", "shape": "octahedral", "donors": {"carboxyl O of C₂H₅NO₂": 1, "H₂O": 3, "OH": 2}, "the_ligands'_movable_protons_are_on": {"amine N": 1}, "free_energy_kJ_per_mol": 20}, {"form": "[Hf(C₂H₅NO₂)(OH)₂(H₂O)₅]²⁺", "spin": "singlet", "shape": "dodecahedral", "donors": {"carboxyl O of C₂H₅NO₂": 1, "H₂O": 5, "OH": 2}, "the_ligands'_movable_protons_are_on": {"amine N": 1}, "free_energy_kJ_per_mol": 23}]}, "its_clusters_with_outer_waters": [{"hydrogen_bonds_given_to_the_outer_waters": 9, "hydrogen_bonds_taken_from_them": 3, "ωB97M-V_charge_on_them_e": 0.52, "B3LYP-D4_bonds_to_the_centre_Å": {"carboxyl O of C₂H₅NO₂": [2.26, 2.373], "OH": [2.018, 2.038], "H₂O": [2.202, 2.217, 2.24]}, "ωB97M-V_chemical_potential_less_that_with_no_outer_waters_kJ_per_mol": -59.6}]}, {"species": "C₂H₅NO₂", "spin": "singlet", "the_ligands'_movable_protons_are_on": {"amine N": 1}, "most_positive_proton": {"on": "N", "ωB97M-V_charge_e": 0.39, "B3LYP-D4_bond_length_Å": 1.029}, "ωB97M-V_most_negative_donor's_charge_e": -0.76, "ωB97M-V_levels_eV": {"highest filled": -9.966, "lowest empty": 1.012}, "ωB97M-V_dipole_D": 15.44, "ωB97M-V_SMD_solvation_energy_kJ_per_mol": -195.6, "B3LYP-D4_zero_point_energy_kJ_per_mol": 213.5, "symmetry_number": 1, "searched": {"relaxations by the learned potential": 264, "constitutions ranked by DFT": 4, "forms that DFT began to relax": 11}, "its_clusters_with_outer_waters": [{"hydrogen_bonds_given_to_the_outer_waters": 3, "hydrogen_bonds_taken_from_them": 3, "ωB97M-V_charge_on_them_e": -0.06, "ωB97M-V_chemical_potential_less_that_with_no_outer_waters_kJ_per_mol": -8.4}, {"hydrogen_bonds_given_to_the_outer_waters": 2, "hydrogen_bonds_taken_from_them": 3, "ωB97M-V_charge_on_them_e": -0.11, "ωB97M-V_chemical_potential_less_that_with_no_outer_waters_kJ_per_mol": -5.4}, {"hydrogen_bonds_given_to_the_outer_waters": 3, "hydrogen_bonds_taken_from_them": 5, "ωB97M-V_charge_on_them_e": -0.12, "ωB97M-V_chemical_potential_less_that_with_no_outer_waters_kJ_per_mol": -6.4}]}, {"species": "[Hf(C₂H₄NO₂)(C₂H₅NO₂)(OH)(H₂O)₃]²⁺", "spin": "singlet", "coordination_number": 7, "shape": "pentagonal bipyramidal", "opposite_each_other": ["OH and carboxyl O of C₂H₅NO₂"], "bonds_to_the_centre": [{"donor": "carboxyl O of C₂H₄NO₂", "B3LYP-D4_lengths_Å": [2.129], "ωB97M-V_bond_orders": [0.55]}, {"donor": "carboxyl O of C₂H₅NO₂", "B3LYP-D4_lengths_Å": [2.169], "ωB97M-V_bond_orders": [0.44]}, {"donor": "amine N of C₂H₄NO₂", "B3LYP-D4_lengths_Å": [2.344], "ωB97M-V_bond_orders": [0.41]}, {"donor": "OH", "B3LYP-D4_lengths_Å": [1.93], "ωB97M-V_bond_orders": [1.06]}, {"donor": "H₂O", "B3LYP-D4_lengths_Å": [2.253, 2.274, 2.295], "ωB97M-V_bond_orders": [0.4, 0.36, 0.35]}], "ωB97M-V_charges_e": {"Hf": 1.73, "C₂H₄NO₂": -0.38, "C₂H₅NO₂": 0.4, "H₂O, on average": 0.19, "OH": -0.34}, "the_ligands'_movable_protons_are_on": {"amine N": 1}, "most_positive_proton": {"on": "O", "ωB97M-V_charge_e": 0.45, "B3LYP-D4_bond_length_Å": 0.972}, "ωB97M-V_levels_eV": {"highest filled": -10.527, "lowest empty": 0.457}, "ωB97M-V_dipole_D": 28.58, "ωB97M-V_SMD_solvation_energy_kJ_per_mol": -984.9, "B3LYP-D4_zero_point_energy_kJ_per_mol": 633.6, "symmetry_number": 0.5, "searched": {"relaxations by the learned potential": 264, "constitutions ranked by DFT": 32, "forms that DFT began to relax": 9}, "other_forms": [{"form": "[Hf(C₂H₅NO₂)₂(OH)₂(H₂O)₂]²⁺", "spin": "singlet", "shape": "pentagonal bipyramidal", "donors": {"carboxyl O of C₂H₅NO₂": 3, "H₂O": 2, "OH": 2}, "the_ligands'_movable_protons_are_on": {"amine N": 2}, "free_energy_above_it_with_no_outer_waters_kJ_per_mol": {"ωB97M-V": -3.3, "PBE0-D3(BJ)": 0.4, "r²SCAN-D4": -7.6, "LC-ωPBE-D3(BJ)": 1.4}}, {"form": "[Hf(C₂H₄NO₂)(C₂H₅NO₂)(OH)(H₂O)₄]²⁺", "spin": "singlet", "shape": "dodecahedral", "donors": {"amine N of C₂H₄NO₂": 1, "carboxyl O of C₂H₄NO₂": 1, "carboxyl O of C₂H₅NO₂": 1, "H₂O": 4, "OH": 1}, "the_ligands'_movable_protons_are_on": {"amine N": 1}, "free_energy_above_it_with_no_outer_waters_kJ_per_mol": {"ωB97M-V": 11.0, "PBE0-D3(BJ)": 16.6, "r²SCAN-D4": 12.5, "LC-ωPBE-D3(BJ)": 15.4}}], "B3LYP-D4_harmonic_wavenumbers_cm⁻¹": "15i 36 41 50 72 74 104 105 114 126 134 144 167 177 191 193 220 221 225 236 258 283 296 319 325 345 352 374 379 417 433 450 510 530 586 587 590 600 634 641 659 671 723 888 896 935 948 1005 1044 1076 1103 1104 1111 1169 1317 1329 1330 1362 1375 1400 1422 1455 1491 1563 1575 1578 1580 1584 1605 1644 1685 3072 3080 3108 3140 3174 3409 3468 3489 3493 3538 3734 3748 3768 3808 3827 3900", "B3LYP-D4_atoms_Å": "Hf 0.000 0.000 0.000; N -1.266 0.758 -1.821; C -2.509 -0.003 -2.034; C -2.390 -1.377 -1.394; O -1.387 -1.510 -0.576; O -3.205 -2.268 -1.625; H -1.470 1.756 -1.732; H -0.658 0.673 -2.642; H -2.763 -0.104 -3.099; H -3.343 0.515 -1.536; N 2.814 -0.380 -3.763; C 3.190 -1.496 -2.858; C 2.339 -1.522 -1.601; O 1.433 -0.621 -1.505; O 2.567 -2.400 -0.755; H 2.927 0.536 -3.307; H 3.402 -0.383 -4.608; H 4.247 -1.382 -2.583; H 3.069 -2.443 -3.403; O 0.673 -1.893 1.019; O -1.142 0.797 1.336; O 0.835 2.048 -0.530; O 1.858 0.423 1.278; H 1.832 -0.449 -4.066; H -0.010 -2.584 1.016; H 1.438 -2.252 0.472; H -1.621 1.262 2.028; H 0.287 2.842 -0.413; H 1.329 2.164 -1.360; H 2.438 -0.287 1.601; H 2.430 1.160 1.008", "forms_compared_with_outer_waters": {"about": "Each is from its own search, and as DFT left it. Their free energies are by ωB97M-V and the learned potential's vibrations, and are unsure by about 10 kJ/mol. ", "forms": [{"form": "[Hf(C₂H₄NO₂)(C₂H₅NO₂)(OH)(H₂O)₃]²⁺", "spin": "singlet", "shape": "pentagonal bipyramidal", "donors": {"amine N of C₂H₄NO₂": 1, "carboxyl O of C₂H₄NO₂": 1, "carboxyl O of C₂H₅NO₂": 1, "H₂O": 3, "OH": 1}, "the_ligands'_movable_protons_are_on": {"amine N": 1}, "free_energy_kJ_per_mol": 0}, {"form": "[Hf(C₂H₅NO₂)₂(OH)₂(H₂O)₃]²⁺", "spin": "singlet", "shape": "dodecahedral", "donors": {"carboxyl O of C₂H₅NO₂": 3, "H₂O": 3, "OH": 2}, "the_ligands'_movable_protons_are_on": {"amine N": 2}, "free_energy_kJ_per_mol": 18}, {"form": "[Hf(C₂H₅NO₂)₂(OH)₂(H₂O)₂]²⁺", "spin": "singlet", "shape": "pentagonal bipyramidal", "donors": {"carboxyl O of C₂H₅NO₂": 3, "H₂O": 2, "OH": 2}, "the_ligands'_movable_protons_are_on": {"amine N": 2}, "free_energy_kJ_per_mol": 23}, {"form": "[Hf(C₂H₄NO₂)(C₂H₅NO₂)(OH)(H₂O)₄]²⁺", "spin": "singlet", "shape": "dodecahedral", "donors": {"amine N of C₂H₄NO₂": 1, "carboxyl O of C₂H₄NO₂": 1, "carboxyl O of C₂H₅NO₂": 1, "H₂O": 4, "OH": 1}, "the_ligands'_movable_protons_are_on": {"amine N": 1}, "free_energy_kJ_per_mol": 29}]}, "its_clusters_with_outer_waters": [{"hydrogen_bonds_given_to_the_outer_waters": 9, "hydrogen_bonds_taken_from_them": 5, "ωB97M-V_charge_on_them_e": 0.45, "B3LYP-D4_bonds_to_the_centre_Å": {"carboxyl O of C₂H₅NO₂": [2.172], "carboxyl O of C₂H₄NO₂": [2.179], "amine N of C₂H₄NO₂": [2.351], "OH": [1.949], "H₂O": [2.215, 2.238, 2.294]}, "ωB97M-V_chemical_potential_less_that_with_no_outer_waters_kJ_per_mol": -56.6}], "the_first_cluster's_B3LYP-D4_atoms_Å": "Hf 0.000 0.000 0.000; N -1.007 0.425 -2.082; C -2.324 -0.210 -2.219; C -2.334 -1.487 -1.401; O -1.340 -1.617 -0.581; O -3.228 -2.330 -1.527; H -1.066 1.431 -2.243; H -0.368 0.048 -2.800; H -2.586 -0.436 -3.263; H -3.101 0.454 -1.810; N 3.281 -0.183 -3.273; C 3.733 -1.201 -2.301; C 2.785 -1.296 -1.122; O 1.771 -0.530 -1.140; O 3.051 -2.106 -0.207; H 3.223 0.755 -2.816; H 3.936 -0.118 -4.061; H 4.735 -0.938 -1.933; H 3.792 -2.180 -2.796; O 0.659 -1.805 1.147; O -1.422 0.842 1.034; O 0.673 2.003 -0.665; O 1.438 0.677 1.654; H 2.336 -0.442 -3.650; H 0.167 -2.673 1.087; H 1.586 -2.020 0.878; H -1.559 1.590 1.652; H 0.485 2.787 -0.065; H 1.591 2.108 -1.036; H 2.264 0.147 1.813; H 1.755 1.615 1.683; O 1.880 -4.687 -0.649; H 1.137 -4.638 -0.007; H 2.425 -3.904 -0.440; O 0.751 -1.122 -3.996; H 0.511 -1.331 -4.911; H 0.622 -1.961 -3.483; O -2.686 -4.684 -0.217; H -2.901 -3.847 -0.699; H -2.609 -5.361 -0.907; O 3.151 2.181 -1.686; H 3.757 2.030 -0.916; H 3.398 3.045 -2.049; O -1.395 2.902 2.864; H -0.876 2.341 3.494; H -2.130 3.282 3.370; O 0.289 4.040 0.969; H 1.172 3.909 1.377; H -0.344 3.730 1.657; O 0.237 -3.294 -2.428; H -0.240 -2.832 -1.715; H 0.903 -3.833 -1.941; O 4.641 1.758 0.557; H 5.596 1.921 0.566; H 4.500 0.901 1.026; O 0.144 1.071 4.169; H 0.620 0.821 3.348; H 0.835 1.384 4.772; O 3.850 -0.510 1.895; H 3.759 -1.271 1.285; H 4.225 -0.855 2.719; O -0.331 -4.265 1.028; H -1.201 -4.439 0.576; H -0.386 -4.700 1.892; O 2.696 3.100 1.946; H 2.957 3.211 2.872; H 3.502 2.777 1.476"}], "run_times": ["a search by a learned potential (OrbMol-v2, with a cheap continuum), with single points and forces by B3LYP-D4 in C-PCM water in PySCF, 2 runs (33 atoms): 1,134 to 1,430 s each on 8 vCPUs (AMD EPYC).", "relaxation of the likeliest forms by B3LYP-D4 in C-PCM water, in PySCF, 2 runs (30 to 37 atoms): 1,050 to 2,278 s each on 16 vCPUs (AMD EPYC).", "relaxation of the likeliest forms by B3LYP-D4 in C-PCM water, in PySCF (27 atoms): 807 s on 8 vCPUs (Intel Xeon).", "a search by a learned potential (OrbMol-v2, with a cheap continuum), with single points by B3LYP-D4 in C-PCM water in PySCF, 3 runs (3 to 10 atoms): 18 to 89 s each on 8 vCPUs (AMD EPYC, Intel Xeon).", "relaxation of the likeliest forms by B3LYP-D4 in C-PCM water, in PySCF, 3 runs (3 to 10 atoms): 17 to 198 s each on 4 vCPUs (AMD EPYC).", "vibrations by B3LYP-D4 in C-PCM water, in PySCF, 2 runs (3 to 10 atoms): 5 to 87 s each on 4 vCPUs (AMD EPYC).", "def2-TZVPD single points in PySCF, in four functionals in SMD water, and in ωB97M-V also in C-PCM and a vacuum, 6 runs (3 to 27 atoms): 11 to 1,000 s each on 4 vCPUs (AMD EPYC, Intel Xeon).", "def2-TZVPD single points in PySCF, in four functionals in SMD water, and in ωB97M-V also in C-PCM and a vacuum, 5 runs (30 to 34 atoms): 949 to 1,411 s each on 8 vCPUs (AMD EPYC, Intel Xeon).", "vibrations by B3LYP-D4 in C-PCM water, in PySCF, 6 runs (24 to 31 atoms): 650 to 2,274 s each on 16 vCPUs (AMD EPYC, Intel Xeon).", "a search for forms with more bound waters by a learned potential (OrbMol-v2, with a cheap continuum), with single points by B3LYP-D4 in C-PCM water in PySCF, 2 runs (30 to 34 atoms): 150 to 162 s each on 8 vCPUs (AMD EPYC, Intel Xeon).", "a search of outer waters by a learned potential (OrbMol-v2, with a cheap continuum), 12 runs (46 to 70 atoms): 730 to 1,852 s each on 32 vCPUs (AMD EPYC, Intel Xeon).", "relaxation with outer waters by B3LYP-D4 in C-PCM water, in PySCF, 7 runs (46 to 60 atoms): 357 to 1,201 s each on 16 vCPUs (AMD EPYC, Intel Xeon).", "a search of outer waters by a learned potential (OrbMol-v2, with a cheap continuum), with a closed-shell stand-in for the centre, 9 runs (60 to 70 atoms): 1,100 to 2,759 s each on 32 vCPUs (AMD EPYC, Intel Xeon).", "def2-TZVPD single points in PySCF, in three functionals in SMD water, 7 runs (60 to 67 atoms): 958 to 1,624 s each on 32 vCPUs (AMD EPYC).", "relaxation with outer waters by B3LYP-D4 in C-PCM water, in PySCF, 14 runs (63 to 70 atoms): 656 to 5,608 s each on 32 vCPUs (AMD EPYC, Intel Xeon).", "vibrations with outer waters by B3LYP-D4 in C-PCM water, in PySCF, 10 runs (46 to 67 atoms): 1,447 to 4,317 s each on 32 vCPUs (AMD EPYC, Intel Xeon).", "def2-TZVPD single points in PySCF, in three functionals in SMD water, 3 runs (46 atoms): 569 to 579 s each on 16 vCPUs (AMD EPYC).", "a search by a learned potential (OrbMol-v2, with a cheap continuum), with single points and forces by B3LYP-D4 in C-PCM water in PySCF (37 atoms): 1,464 s on 16 vCPUs (Intel Xeon).", "vibrations by B3LYP-D4 in C-PCM water, in PySCF (34 atoms): 1,326 s on 32 vCPUs (AMD EPYC).", "def2-TZVPD single points in PySCF, in three functionals in SMD water, 2 runs (70 atoms): 1,220 to 1,437 s each on 60 vCPUs (AMD EPYC, Intel Xeon)."]}